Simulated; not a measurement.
{"formula": "RbBe2(BO3)F2", "space_group": "R-3c", "property": "vacancy", "of": {"defect": "B vacancy", "charge": 0}, "method": {"name": "r²SCAN supercell, relaxed in a fixed cell", "program": "dft", "known_error": "In 25 pure metals the vacancy's energy was 0.3 eV from the measured one on average and up to 1.1 eV off, and five vacancies other than O's in compounds with a gap were 0.2 to 1.1 eV too low; no alloy or metallic compound was checked, and of magnetic compounds only two oxides, whose O vacancies were 0.3 and 0.9 eV too high."}, "notes": ["It is in a supercell of 126 atoms that repeats every 11.8 Å.", "In the compound the chemical potential of B is at most its element's, and wherever it is lower, the vacancy costs less by as much.", "Only the neutral defect was calculated, though in a crystal with a gap a charged one may cost less.", "The remaining notes are on the crystal's structure and ground state.", "The gap in r²SCAN is typically 20 to 30% too narrow, by our tests."], "caution": "Some of these results are doubtful; see the notes after them.", "structure": {"cell": {"a": 4.442, "c": 39.535}, "sites": [["Rb", "6b", 0, 0, 0], ["Be", "12c", 0, 0, 0.0976], ["B", "6a", 0, 0, 0.25], ["O", "18e", 0.3087, 0, 0.25], ["F", "12c", 0, 0, 0.1362]], "relaxed_in": "r²SCAN", "starting_structure": "a calculated one from the Open Quantum Materials Database"}, "values": {"formation_energy_with_its_atom_put_in_its_element_eV": 11.03, "the_same_with_no_atom_moved_eV": 12.2, "element_as": "α-rhombohedral B (space group R-3m)", "change_of_net_moment_muB": 1.0}, "ground_state": {"method": "r²SCAN", "program": "dft", "energy_above_hull_meV_per_atom": 0, "magnetic_order": "none"}, "notes_on_the_results": {"notes": ["Relaxing moves the nearest atoms: 3 O by between 0.37 Å inwards and 0.31 Å outwards. The distances that shorten by 0.4 Å or more, to under 3.6 Å, are 1 Be–O from 2.96 to 1.54 Å, 1 O–O from 2.37 to 1.32 Å, 1 Be–Rb from 3.75 to 3.24 Å, 1 Be–Be from 2.80 to 2.13 Å, 2 Be–O from 2.96 to 2.53 Å, 1 Be–Be from 4.44 to 3.01 Å and 6 more, which may include new bonds. One further Be atom moves by 1.2 Å.", "The crystal's gap in r²SCAN is 6.74 eV, and the vacancy leaves 5.0 electrons in it, about 0.5 eV above the valence band, and 2.0 electrons in it, about 1.1 eV above the valence band, and 1.0 empty states in it, about 2.2 eV above the valence band. Further filled levels lie up to about 0.2 eV above the valence band.", "Many real oxides, nitrides and halides trap a hole on one or two anions beside a cation's vacancy, and a functional without exact exchange tends to spread it. So such a vacancy's empty levels may lie much deeper in the gap, and nothing here shows that it is a shallow acceptor.", "A learned potential (PET-OMat) gave DFT its first guess. It also pushed the atoms around this vacancy to look for other minima, and the lowest that it reached in that way led DFT to the form that counts. Such a search can miss a still lower one. Two further starting structures for DFT had a new bond between two of the vacancy's anions, or one anion moved into the empty site. Those gave no clearly lower form. Also relaxed: the same site from a starting structure with bonded anions, 0.22 eV higher (its largest move is O's 1.19 Å, its shortest new contact is O–O at 1.41 Å and its highest filled level lies about 2.1 eV above the valence band); the same site from its first guess, 0.29 eV higher (its largest move is O's 0.92 Å, its shortest new contact is O–O at 1.47 Å and its highest filled level lies about 2.0 eV above the valence band); the same site from the undistorted crystal, 0.54 eV higher (its largest move is O's 0.42 Å, its shortest new contact is O–Rb at 3.14 Å and its highest filled level lies about 0.4 eV above the valence band)."]}, "run_times": {"this_property": ["The learned potential PET-OMat, relaxations of a supercell with a vacancy (125 atoms, 1 defect position): 3.4 min on 16 vCPUs (Intel Xeon).", "r²SCAN relaxation in a fixed cell, 11 runs (4 k-points): from 27 s (126 atoms, 6 steps) to 94 s (125 atoms, spin-polarised, 8 steps) on 16 vCPUs, summing to 12 min.", "r²SCAN single point, 12 runs (125 atoms, spin-polarised): from 32 s (4 k-points) to 91 s (12 k-points) on 16 vCPUs, summing to 9.0 min.", "r²SCAN single point, 2 runs (18 atoms): 12 s (28 k-points) and 27 s (84 k-points) on 4 vCPUs (Intel Xeon).", "Together these used 6.5 vCPU-hours.", "Its runs, timed or not, include those on the perfect crystal, but not any shared ones behind its element's energy."]}}